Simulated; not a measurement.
{"capacitor": "A film of polar (Pca2₁) HfO₂ (001), 8 cation planes thick, at the polar bulk's lattice, between C-ended TaC(111) electrodes", "model": "It's a periodic stack at 0 K, which starts as one domain with abrupt, coherent interfaces, though the search may move their outermost anions. One slab of the electrode joins the film's top to the next image's bottom, which shorts the capacitor. The cell's area is 78.5 Å², each plane has 6 of the film's cations, and the electrodes are strained onto it. Unless a change is named, the film starts stoichiometric, with each face ending in half of a plane of O, one for each outermost cation. Polarisation is counted from the cubic fluorite's, with every O kept between its two planes of cations.", "method": "Plane-wave PAW DFT in VASP 6.6.1 at 520 eV, with 2 irreducible k-points, Gaussian smearing of 0.15 eV and no spin. For each face the learned potential PET-MAD proposed structures, from a basin-hopping search of the registry and the outermost atoms' places, at one orientation of the electrode. Where it found several low ones, they were ranked by three DFT steps each, in a film of 6 cation planes whose middle was held as in the bulk. The whole stack's atoms and its third cell vector were then relaxed in r²SCAN+rVV10, with PET-MAD proposing the steps. Every other method is a single point on that structure. A barrier is the distance from the Fermi level to the film's band edge, extrapolated to its outermost cations along the straight line of the electrostatic potential at its middle's atoms, whose slope is the field. In a polar (001) fluorite that line is fitted with a tail from each face, which falls to 31% a plane, so its field is the one that the middle would have without the faces' distortions. r²SCAN+rVV10's edges are those of a crystal that repeats the film's middle, on a Γ-centred mesh and without spin–orbit coupling. Each other method's edges are those, moved by its difference from r²SCAN+rVV10 in the bulk. r²SCAN+rVV10, PBEsol, LDA and RPBE, whose gaps are too small, are each self-consistent in the whole stack, as is TASK, whose gap is wider. The values with HSE06's edges keep r²SCAN+rVV10's potential and Fermi level in the stack. The polarisation is the Berry phase of the crystal that repeats the middle, and the displacement field adds the electrons' response to the film's field, by PBEsol's optical permittivity. A layer's offset is null where it lacks a fifth or more of the bulk's anions. A contact is a pair within 1.2 times the sum of its covalent radii, and isn't a bond where anions lie between two metals.", "known_errors": "These ideal interfaces miss our marks against measured ones, which are rough, oxidised and full of defects. Our 52 barriers with HSE06's edges are a mean of 0.6 eV (28%) off, counting three that we couldn't calculate as wholly wrong, and their changes between electrodes 0.47 eV (94%), with 71% of signs right. In GaN the Fermi level always came out too near the valence band, by up to 1.2 eV. In our own tests, HSE06 in the whole stack differed from its edges alone by a mean of 0.15 eV, and by up to 0.7 (25%). An electrode twice as thick moved two stacks' barriers by up to 0.07 eV (3%), and Quantum ESPRESSO matched VASP's PBEsol barriers to a mean of 0.01 eV (under 1%). The barriers' changes on switching also miss our mark. Eight are a mean of 0.7 eV (130%) from measured ones, which is worse than guessing no change. SrRuO₃'s screening length on BaTiO₃ is 2.1 and 3.4 times two measured ones. An electrode twice as thick moved two stacks' changes by 0.05 eV (14 and 10%). Faces of nearly the same energy can have very different barriers, and the search can miss a lower one. Between HfO₂, Hf₀.₅Zr₀.₅O₂ and ZrO₂ on one electrode, beyond the usual shift between those films, 30% of the barriers differed by over 0.25 eV (14% of their mean), and the worst by 2.5 eV, which can reverse the change on switching. So such a difference may come from the face that was found, and not from the film or electrode.", "numerical_checks": "The relaxation took 9 DFT points, and left a largest force of 0.011 eV/Å. With the faces' tails fitted, r²SCAN+rVV10's voltage across the film, as the top's barrier less the bottom's, is 0.87 V, where a plain line gives 0.44. A single point with spin ended with no moment over 0.05 µB. A finer k-mesh moves PBEsol's barriers by up to 0.025 eV (0.6% of its gap), and the voltage across the film from 0.844 to 0.832 V (by 1%).", "doubts": ["Some of these results are doubtful; see the notes after them."], "the_film's_bulk": {"lattice": "stress-free", "atoms_in_its_cell": 12, "that_cell's_r²SCAN+rVV10_edges_A": [5.221, 5.012, 5.035], "angles_deg": [90.0, 90.0, 90.0], "gaps_eV": {"r²SCAN+rVV10": 4.95, "PBEsol": 4.36, "LDA": 4.28, "RPBE": 4.54, "TASK": 5.82, "HSE06": 6.12}, "the_polar_phase's_r²SCAN+rVV10_polarisation_across_the_film_uC_per_cm2": 54.8, "its_PBEsol_optical_permittivity": 5.0}, "the_electrodes": {"crystal": "rock-salt TaC", "face": "C-ended TaC(111)", "r²SCAN+rVV10_bulk_a_b_c_A": [4.454, 4.454, 4.454], "principal_strains_to_fit_the_film_percent": [-4.3, -4.5], "atomic_planes": 7, "atoms_in_its_first_plane": {"C": 10}}, "polarised_upwards": {"outcome": "It stays polar, with 116% of the bulk's polarisation across its middle.", "between_the_outermost_cation_planes_A": 17.43, "r²SCAN+rVV10_in_the_middle": {"upward_polarisation_of_its_structure_at_no_field_uC_per_cm2": 63.5, "upward_displacement_field_uC_per_cm2": 65.7, "strain_across_the_film_percent": -0.9}, "r²SCAN+rVV10_cation_planes_from_the_bottom": {"height_A": [0.0, 2.51, 5.03, 7.54, 10.04, 12.51, 14.98, 17.43], "cations'_offset_above_their_layer's_anions_A": [null, 0.31, 0.33, 0.33, 0.34, 0.34, 0.35, null], "that_offset_in_the_bulk_A": [0.29, 0.29, 0.29, 0.29, 0.29, 0.29, 0.29, 0.29], "states_at_the_Fermi_level_per_eV_and_cation": [0.045, 0.0026, 0.00012, 9.9e-06, 1.6e-05, 0.0002, 0.0024, 0.05], "nearest_phase_of_each_pair_of_neighbouring_layers": ["polar upwards", "polar upwards", "polar upwards", "polar upwards", "polar upwards", "polar upwards", "polar upwards, but distorted"], "cations'_mean_Bader_charge_e": [2.56, 2.65, 2.65, 2.65, 2.66, 2.65, 2.65, 2.51]}, "r²SCAN+rVV10_structure": {"formula": "O96Hf48C40Ta30", "cell_A": [[5.221, 0.0, 0.0], [0.0, 15.035, 0.0], [2.351, -0.584, 29.384]], "only_these_atoms_are_printed": "those from 0.7 Å inside the outermost cations' planes to 3.7 Å outside"}}, "notes_on_the_results": {"doubts": ["In this stack, the bottom electrode's plane 1, counted from the film, rearranged, with atoms 1.2 Å (rms) from its crystal's sites.", "In this stack, the top electrode's plane 1, counted from the film, rearranged, with atoms 0.7 Å (rms) from its crystal's sites.", "In this stack, the bottom face reacted in the search and isn't abrupt, as the electrode took 2 of the film's O in each cell, against 6 of its cations in a plane."]}, "run_times": ["r²SCAN+rVV10 relaxation of the film's bulk crystal in VASP (12 atoms): 678 s on 32 vCPUs (AMD EPYC).", "r²SCAN+rVV10, PBEsol, LDA, RPBE, TASK band edges of the film's bulk crystal in VASP (12 atoms): 100 s on 32 vCPUs (AMD EPYC).", "HSE06 band edges of the film's bulk crystal in VASP (12 atoms): 1,671 s on 32 vCPUs (AMD EPYC).", "r²SCAN+rVV10 Berry phases and PBEsol optical permittivity of the film's bulk crystal in VASP (12 atoms): 1,045 s on 32 vCPUs (AMD EPYC).", "r²SCAN+rVV10 relaxation of an electrode's bulk crystal in VASP (8 atoms): 668 s on 16 vCPUs (AMD EPYC).", "search for an interface's structure with the learned potential PET-MAD, 2 runs (142 atoms): 666 to 701 s each on 32 vCPUs (AMD EPYC, Intel Xeon).", "first relaxation of a capacitor with the learned potential PET-MAD, 8 runs (178 to 214 atoms): 18 to 25 s each on 8 vCPUs (AMD EPYC, Intel Xeon).", "r²SCAN+rVV10 relaxation of a capacitor in VASP, with steps from PET-MAD, 8 runs (178 to 214 atoms): 1,587 to 6,215 s each on 32 vCPUs (AMD EPYC, Intel Xeon).", "r²SCAN+rVV10 single point of a capacitor in VASP, with Bader charges by critic2 (214 atoms): 1,377 s on 32 vCPUs (Intel Xeon).", "PBEsol, LDA, RPBE single points of a capacitor in VASP (214 atoms): 1,327 s on 32 vCPUs (AMD EPYC).", "PBEsol single point of a capacitor in VASP (214 atoms): 1,966 s on 32 vCPUs (AMD EPYC).", "r²SCAN+rVV10 single point of a capacitor with spin in VASP (214 atoms): 2,226 s on 32 vCPUs (Intel Xeon).", "TASK single point of a capacitor in VASP (214 atoms): 1,527 s on 32 vCPUs (Intel Xeon).", "r²SCAN+rVV10 band edges and Berry phase of a crystal that repeats the film's middle in VASP (12 atoms): 84 s on 32 vCPUs (AMD EPYC)."]}